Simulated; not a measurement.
{"formula": "RbNpO2(CO3)", "space_group": "Pmn2_1", "property": "refractive index and optical absorption", "method": {"name": "r²SCAN by independent particles, moved to HSE06's gap, without excitons, local fields, phonons or spin–orbit coupling", "program": "dft", "known_error": "We have no test on magnets, and in our tests on 54 other crystals with direct gaps over 1.2 eV, it missed the refractive index measured below the gap by 3% on average."}, "notes": ["Spin–orbit coupling, which is left out, splits a partly filled f shell, and may change the gap and this spectrum markedly.", "The onsets share the error of HSE06's gap. We have no test on such magnets, and in our tests on four magnetic dioxides of actinides HSE06 missed the measured gap by 0.3 eV on average.", "Coordinates of k are in the reciprocal axes of the conventional cell.", "The remaining notes are on the crystal's structure and ground state.", "A partly filled 5f shell has several states in r²SCAN, and a calculation can end in one that is up to 0.1 eV per atom above the lowest, with another gap and another ranking of the magnetic orders.", "The ground state's moments on neptunium are the spins alone, without the orbital moments that spin–orbit coupling brings. The real moments on neptunium, and their order, may be quite different, or they may vanish.", "r²SCAN puts the filled 5f levels of neptunium too high and the empty ones too low, so the real gap may be much wider than r²SCAN's, as it was by 1.5 to 2 eV in our tests of three dioxides.", "r²SCAN can choose the wrong magnetic order, or give one to a crystal that really has none."], "caution": "Some of these results are doubtful; see the notes after them.", "structure": {"cell": {"a": 4.933, "b": 4.408, "c": 13.068}, "sites": [["Rb", "2a", 0, 0.1135, 0], ["Np", "2a", 0, 0.6286, 0.275], ["C", "2a", 0, 0.7487, 0.777], ["O", "2a", 0, 0.4566, 0.7883], ["O", "2a", 0, 0.6117, 0.1351], ["O", "2a", 0, 0.6474, 0.4148], ["O", "4b", 0.2307, 0.8794, 0.7725]], "relaxed_in": "r²SCAN", "starting_structure": "a guess, made by putting other elements into another crystal's structure, and relaxing or resizing it with learned potentials"}, "values": {"refractive_index_at_long_wavelengths": 1.62, "electronic_permittivity": 2.62, "refractive_index_at_589_nm": 1.63, "refractive_index_at_589_nm_by_polarisation": {"along a": 1.61, "along b": 1.58, "along c": 1.71}, "birefringence_at_long_wavelengths": 0.133, "birefringence_at_589_nm": 0.137, "abbe_number": 60, "onset_of_direct_absorption_at_1_per_μm_eV": 4.07, "onset_above_band_gap_eV": 0.1, "onset_of_direct_absorption_at_10_per_μm_eV": 7.24, "direct_absorption_at_589_nm_per_μm": 0, "efficiency_of_an_ideal_solar_cell_0.5_μm_thick_by_direct_absorption_percent": 0.0}, "ground_state": {"method": "r²SCAN", "program": "dft", "energy_above_hull_meV_per_atom": 0, "magnetic_order": "ferromagnetic", "kind_of_order_is_decided_in_this_method": false}, "notes_on_the_results": {"notes": ["Every transition is moved up by 2.25 eV, which makes the least direct gap 3.97 eV, as in HSE06. That is also its band gap.", "The transition across r²SCAN's least direct gap, at the zone-boundary point k = (0, 0.5, 0), is forbidden or nearly so: its Kane energy 2|p|²/m is under 0.01 eV. No transition at that point up to 3.0 eV higher has a mean Kane energy of 1 eV.", "Some polarisation reaches 1 per μm at 4.04 eV, but from 4.96 to 6.06 eV none does, and only at 6.98 eV do they all. By axis, it is first reached at 4.04 eV along a, 4.68 eV along b and 6.98 eV along c. In between, the strongest absorption falls back to 0.00 per μm, at 4.38 eV.", "Up to 11 eV, the mean ε₂, smoothed by 0.1 eV, has peaks of 1.2 at 7.4 eV, 2.3 at 8.8 eV and 3.4 at 10.0 eV.", "The shift exceeds the gap that it corrects, so the strength of the absorption near the edge is uncertain. Where that absorption is strong, the index is uncertain too, even at long wavelengths. In a magnet one shift for all transitions is crude, and those within an ion's own shell, which colour many such crystals, are missing. Local fields, which are strong in a molecule or a molecular ion, would lower the index most along its bonds, and can halve the birefringence, though they hardly changed a carbonate's. With Np, spin–orbit coupling could lower the edge by anything from almost nothing to about 1.2 eV, and no value from this spectrum is corrected for that. If p, d or f levels of Np form a band edge, spin–orbit coupling mixes them, which can brighten a weak or forbidden transition, though not one that parity forbids, and can shrink the spread between polarisations. r²SCAN misplaces the f levels of Np, so the transitions from or to them are unreliable.", "A weaker band lies below the main absorption, and the onset at 1 per μm may be either's.", "The remaining notes are on the crystal's structure and ground state.", "The magnetic order is undecided, since the lowest states are too close to rank with confidence."]}, "run_times": {"this_property": ["HSE06 single point with band energies, 2 runs (16 atoms, 36 k-points, bands at 5 k-points, spin-polarised): 4.8 to 5.7 min each on 16 vCPUs (Intel Xeon).", "PBEsol+U single point, 3 runs (16 atoms, 12 k-points, spin-polarised): 22 to 65 s each on 4 vCPUs (Intel Xeon), summing to 2.1 min.", "PBEsol+U search for the lowest filling of the orbitals (16 atoms, 12 k-points, spin-polarised, light settings): 62 s on 4 vCPUs (Intel Xeon).", "r²SCAN single point with independent-particle optics, 2 runs (16 atoms, 168 k-points, spin-polarised): 67 s (1 k-point for the optics, 49 empty bands) and 4.7 min (81 empty bands, k·p interpolation between the k-points) on 16 vCPUs.", "Together these used 4.5 vCPU-hours."]}}